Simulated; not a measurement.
{"formula": "Cs2CaBr3Cl", "space_group": "Immm", "property": "band gap", "method": {"name": "HSE06, without phonons or spin–orbit coupling, but for the values that name the coupling", "program": "dft"}, "notes": ["Coordinates of k are in the reciprocal axes of the conventional cell."], "structure": {"cell": {"a": 5.347, "b": 5.606, "c": 17.964}, "sites": [["Cs", "4i", 0, 0, 0.3585], ["Ca", "2a", 0, 0, 0], ["Br", "2d", 0.5, 0, 0.5], ["Br", "4i", 0, 0, 0.1604], ["Cl", "2b", 0, 0.5, 0.5]], "relaxed_in": "r²SCAN+rVV10", "starting_structure": "a calculated one from the Alexandria database"}, "values": {"band_gap_eV": 5.81, "gap_type": "indirect", "valence_top_at": "zone-boundary point k = (0.5, 0.5, 0)", "conduction_bottom_at": "Γ", "least_direct_gap_eV": 5.88, "least_direct_gap_at": "Γ", "band_gap_with_spin_orbit_eV": 5.73}, "ground_state": {"method": "r²SCAN+rVV10", "program": "dft", "energy_above_hull_meV_per_atom": 6, "band_gap_eV": 5.18, "magnetic_order": "none"}, "notes_on_the_results": {"notes": ["The gap with spin–orbit coupling is HSE06's, less the 0.08 eV that the coupling takes from the gap in r²SCAN on this structure.", "In r²SCAN the coupling makes the gap direct."], "on_the_method": {"known_error": "In our tests on ten ionic halides to which it gave 4 to 6 eV, HSE06 was 1.1 to 2.6 eV narrower than the measured band gap."}}, "run_times": {"this_property": ["HSE06 single point with band energies (7 atoms, 32 k-points, bands at 4 k-points): 13 s on 16 vCPUs (Intel Xeon).", "r²SCAN single point, 2 runs (7 atoms): 9 s (36 k-points) and 14 s (147 k-points) on 4 vCPUs (Intel Xeon).", "r²SCAN single point with band energies, 3 runs (7 atoms, 36 k-points): from 9 s (bands at 15 k-points) to 14 s (bands at 63 k-points) on 4 vCPUs (Intel Xeon), summing to 36 s.", "r²SCAN+SOC single point with band energies (7 atoms, 36 k-points, with a search for the band edges over many further k-points): 13 s on 16 vCPUs (Intel Xeon).", "Together these used 11 vCPU-minutes.", "Of these, the runs added for a study of the band edges with spin–orbit coupling (methods run: r²SCAN, r²SCAN+SOC) used 7.4 vCPU-minutes.", "A calculation may also rest on runs that weren't added for it."]}}